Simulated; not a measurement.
{"formula": "Ba3CeNp2O9", "space_group": "P-3m1", "property": "relaxed structure and formation energy", "method": {"name": "r²SCAN+U (U = 1 eV on Ce and 1 eV on Np)", "program": "dft", "known_error": "On 18 oxides and halides of Np and Pu in our tests, each left out of the fit of its elements' energies, it missed measured formation enthalpies by 0.04 eV per atom on average, but, partly against estimated enthalpies, it put some halides 0.05 to 0.27 too low."}, "notes": ["A learned potential took the relaxation's first steps, and DFT finished it. No distortion of lower symmetry was looked for, except any that an order of spins or orbitals brings, so the crystal may be unstable against one.", "The values with spin–orbit coupling rest on a further run, with no atom moved and the spins started along c. All the others leave it out.", "The hull is built from a list of measured and predicted phases of these elements, in the same method. Most of those were relaxed by a learned potential and then loosely by DFT, which in a few left the potential's cell as it was.", "The energies of the metals with a U, and of O₂, F₂ and Cl₂, each have a shift that is fitted to measured formation enthalpies.", "A label such as Ba1 counts that element's sites, in the structure's order.", "The formation energy is relative to bcc Ba, Ce's fitted energy, Np's fitted energy and O₂'s fitted energy.", "Our list of phases has no other structure of this formula, so none was compared.", "The moments on neptunium are the spins alone, without the orbital moment, which opposes the spin and is usually as large or larger. The real moments on neptunium, and their order, may be quite different, or they may vanish.", "Neptunium has no stable isotope, so this crystal is radioactive.", "The formation energy isn't corrected for spin–orbit coupling.", "In our tests on UO₂, CeO₂ and CeF₃, the gap in r²SCAN+U was about 1 to 3 eV too narrow (against the measured gaps in Chen and Kaltsoyannis, J. Phys. Chem. C 126, 11426, 2022; Lukens et al., Chemical Science, 2023; and Itoh et al., Journal of Luminescence, 2009).", "With spin–orbit coupling a gap in r²SCAN+U is usually too narrow, so it needn't be nearer the real one than the gap without.", "r²SCAN+U can choose the wrong magnetic order, or give one to a crystal that really has none."], "caution": "Some of these results are doubtful; see the notes after them.", "values": {"formation_energy_eV_per_atom": -3.413, "energy_above_hull_meV_per_atom": 45, "band_gap_eV": 1.2, "gap_is_direct": false, "least_direct_gap_eV": 1.21, "density_g_per_cm3": 7.38, "volume_Å3_per_atom": 17.54, "magnetic_order": "antiferromagnetic", "kind_of_order_is_decided_in_this_method": true, "net_moment_μB_per_formula_unit": 0.0, "band_gap_with_spin_orbit_eV": 1.01, "dimensions_of_bonding": 3, "is_polar": false, "nearest_neighbours_Å": {"Np–O": 2.22, "Ce–O": 2.23, "Ba–O": 3.12}, "neighbours": {"Ba1": "12 O at 3.14 Å [BaO₁₂ cuboctahedron]", "Ba2": "12 O (3 at 3.12, 6 at 3.14 and 3 at 3.16 Å) [BaO₁₂ cuboctahedron]", "Ce": "6 O at 2.23 Å [CeO₆ octahedron]", "Np": "6 O at 2.22 Å [NpO₆ octahedron]", "O1": "2 Np at 2.22 Å (180° apart) and 4 Ba (2 at 3.14 and 2 at 3.16 Å)", "O2": "1 Np at 2.22 Å, 1 Ce at 2.23 Å and 4 Ba (1 at 3.12 and 3 at 3.14 Å)"}, "shortest_distances_of_other_pairs_Å": {"Ba–Np": 3.83, "Ba–Ce": 3.84}, "lowest_mixture_of_other_formulas": [{"formula": "BaNpO3", "space_group": "Pnma", "share_of_atoms": 0.667, "formation_energy_eV_per_atom": -3.444, "structure_is_by_analogy": true}, {"formula": "BaCeO3", "space_group": "Pnma", "share_of_atoms": 0.333, "formation_energy_eV_per_atom": -3.486, "structure_is_from": "the Materials Project"}], "energy_above_that_mixture_meV_per_atom": 45}, "structure": {"cell": {"a": 6.284, "c": 7.695}, "sites": [["Ba", "1a", 0, 0, 0], ["Ba", "2d", "1/3", "2/3", 0.3359], ["Ce", "1b", 0, 0, 0.5], ["Np", "2d", "1/3", "2/3", 0.8341], ["O", "3e", 0.5, 0, 0], ["O", "6i", 0.1673, 0.8327, 0.6669]], "relaxed_in": "r²SCAN+U (U = 1 eV on Ce and 1 eV on Np)", "before_relaxation": {"source": "a calculated one from the Alexandria database", "space_group": "P-3m1", "cell": {"a": 6.291, "c": 7.704}, "sites": [["Ba", "1a", 0, 0, 0], ["Ba", "2d", "1/3", "2/3", 0.3358], ["Ce", "1b", 0, 0, 0.5], ["Np", "2d", "1/3", "2/3", 0.8362], ["O", "3e", 0.5, 0, 0], ["O", "6i", 0.1703, 0.8297, 0.6718]]}}, "notes_on_the_results": {"notes": ["Through its 12 O, Ba1 shares faces with 6 Ba, 2 Ce and 6 Np, and corners with 12 Ba. Through its 12 O, Ba2 shares faces with 6 Ba, 3 Ce and 5 Np, and corners with 12 Ba. Through its 6 O, Ce shares faces with 8 Ba, and corners with 6 Np. Through its 6 O, Np shares faces with 8 Ba, and corners with 3 Ce and 3 Np (Np–O–Np 180°).", "Occupations of the f shells' natural orbitals, out of 1 for each spin, with U = 1 eV on Ce and 1 eV on Np: Ce, 0.11 × 3, 0.04 × 3, 0.00 in both spins; Np, majority 0.99 × 3, 0.14 × 3, 0.00 and minority 0.11 × 3, 0.04 × 3, 0.00. These 5f orbitals are found without spin–orbit coupling, which would mix them, so the real states are combinations of them.", "The electrons with a U may settle in several states, and this is the lowest that a search found in this cell.", "The band gap is indirect, from Γ to L. The least direct gap lies at Γ."]}, "run_times": {"relaxation_and_ground_state": ["The learned potential PET-OMat, first guess at the structure, which DFT may not use (15 atoms): 6 s on 4 vCPUs (AMD EPYC).", "r²SCAN+U single point, 10 runs (15 atoms): from 32 s (36 k-points, spin-polarised) to 2.3 min (144 k-points, spin-polarised) on 4 vCPUs (Intel Xeon), summing to 12 min.", "r²SCAN+U single point, 7 runs (spin-polarised): from 23 s (30 atoms, 50 k-points, light settings) to 2.0 min (30 atoms, 72 k-points, light settings) on 16 vCPUs, summing to 7.4 min.", "r²SCAN+U search for the lowest filling of the orbitals, 2 runs (15 atoms, 18 k-points, spin-polarised, light settings): 33 to 64 s each on 4 vCPUs (Intel Xeon).", "r²SCAN+U relaxation (15 atoms, 100 k-points, spin-polarised, 8 steps): 1.7 min on 16 vCPUs (Intel Xeon).", "r²SCAN+U single point with band energies, 2 runs (15 atoms, 144 k-points, spin-polarised): 37 s (bands at 13 k-points) and 57 s (bands at 38 k-points) on 16 vCPUs (Intel Xeon).", "r²SCAN+U single point with band energies (15 atoms, 36 k-points, bands at 6 k-points, spin-polarised): 76 s on 4 vCPUs (Intel Xeon).", "r²SCAN+U+SOC single point with band energies, 2 runs (15 atoms, 36 k-points): 1.8 min (bands at 6 k-points) and 7.0 min (with a search for the band edges over many further k-points) on 16 vCPUs (Intel Xeon).", "Together these used 6.2 vCPU-hours."]}}